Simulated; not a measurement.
{"formula": "Sr3Ir3Ga8", "space_group": "Immm", "property": "optical response and colour of a metal", "method": {"name": "r²SCAN", "program": "dft", "known_error": "In our tests on 21 metals, its reflectance near 633 nm missed the measured one by 4 percentage points in the median, but by 19 to 28 in copper, TiN and AuAl₂, and in an earlier test by 38 in VN."}, "notes": ["The spectrum is that of independent particles, without local fields or spin–orbit coupling. The free electrons' damping isn't calculated, but taken as 0.1 eV. The transitions between bands are smeared by 0.1 eV, and their lifetimes, which would smooth peaks and dips, are left out.", "A reflectance is a flat surface's at normal incidence, and the colour is that of its mirror reflection in daylight. They and ε are means over polarisations. The film is free-standing and has that mean ε, and the sunlight is AM1.5G. The sphere is far smaller than the wavelength, and a value for a range is a mean over photon energy.", "The lowest plasmon is taken as the first energy at which ε₁ rises through zero with an ε₂ under 2, or under 5 if that zero is sharp. The strongest peak of energy loss can lie far higher. Over 8 eV ε₁ often grazes zero, so the plasmon can be many eV wide, and another zero could have counted. Its energy hasn't been tested against measurement."], "values": {"unscreened_plasma_energy_of_free_electrons_eV": 3.38, "least_unscreened_plasma_energy_over_polarisations_eV": 3.05, "polarisation_of_plasmon_and_onset": "along a", "lowest_plasmon_eV": 13.83, "interband_onset_eV": null, "reflectance_percent": {"450 nm": 50, "550 nm": 49, "633 nm": 51, "650 nm": 52}, "permittivity_at_633_nm": {"ε1": -0.11, "ε2": 17}, "interband_ε2": {"0.5 eV": 62, "0.75 eV": 41, "1 eV": 30, "1.25 eV": 24, "1.5 eV": 21, "2 eV": 16, "3 eV": 12, "5 eV": 6.9}, "plasmonic_quality_−ε1/ε2_at_633_nm": 0.01, "colour_CIELAB": {"L*": 76, "a*": -1, "b*": 0, "C*": 1}, "sunlight_absorbed_by_an_opaque_piece_percent": 44, "daylight_through_a_10_nm_film_percent": 26, "width_of_hyperbolic_range_eV": 0.0, "absorption_of_a_small_sphere_in_water_um2_per_um3": {"400 to 700 nm": 17, "700 to 1350 nm": 6.2}, "mean_interband_ε2_from_800_to_2500_nm": 33}, "structure": {"cell": {"a": 4.308, "b": 10.095, "c": 12.723}, "sites": [["Sr", "2a", 0, 0, 0], ["Sr", "4i", 0, 0, 0.3184], ["Ir", "2d", 0.5, 0, 0.5], ["Ir", "4h", 0, 0.2216, 0.5], ["Ga", "8l", 0, 0.2919, 0.1153], ["Ga", "8l", 0, 0.3507, 0.3307]], "relaxed_in": "r²SCAN", "starting_structure": "a calculated one from the Alexandria database"}, "ground_state": {"method": "r²SCAN", "program": "dft", "energy_above_hull_meV_per_atom": 118, "magnetic_order": "none"}, "notes_on_the_results": {"notes": ["The free electrons' plasma energy is 3.38 eV (3.7 along a, 3.4 along b and 3.0 along c). The plasmon is given for light polarised along a, where the crystal conducts best. That polarisation's ε₁ first rises through zero at 1.25 eV, but with an ε₂ of 22 that is too damped to count as a plasmon. The lowest zero that is sharp, or has little loss, is the plasmon at 13.83 eV.", "For light polarised along a, the ε₂ of the transitions between bands is already over 1 at 0.3 eV, the lowest energy that is looked at, so no onset is given. A clear window, in which it stays under 1 just above the plasmon, is looked for only where the plasmon lies under 5 eV.", "At 633 nm, by axis, ε is 0.36 + 15i along a, −2.2 + 16i along b and 1.5 + 18i along c. Depending on the polarisation, it reflects 49% along a, 53% along b and 51% along c, a contrast of 4 points.", "The absorption of a small sphere of it in water has no strong, clear peak between 0.5 and 5 eV, but rises to 68 μm² per μm³ by 5 eV. The sphere's plasmon needs ε₁ near −3.5 and a small ε₂.", "From 1.72 eV to 2.47 eV, ε₁ is negative for one polarisation and positive for another, and that is the widest of several such stretches. But to count as hyperbolic it has to be larger in size than ε₂ in both, and no such range is 0.05 eV wide. Within that stretch it comes nearest at 2.05 eV, where ε is 1.9 + 14i along a, −2.3 + 15i along b and 2.9 + 19i along c."]}, "run_times": {"this_property": ["r²SCAN single point with independent-particle optics (14 atoms, 288 k-points, 144-point k-mesh for the optics, 205 bands, k·p interpolation between the k-points): 76 s on 16 vCPUs (Intel Xeon)."]}}